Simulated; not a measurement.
{"formula": "MgBeO2", "space_group": "Pna2_1", "property": "point defect", "of": {"defect": "Be on Mg's site"}, "method": {"name": "HSE06 supercell at one k-point, with the atoms held where r²SCAN left them after a search in PBEsol, and corrected for its size", "program": "VASP 6.6.1, with our DFT code for the band gap and the permittivities, and pydefect 0.10.1 for the correction", "known_error": "This sort of defect wasn't checked systematically, but donors' levels deeper than 0.1 eV were 0.3 eV from measured ones on average, and anion vacancies' 0.5 eV; it binds localised holes less deeply than our study in r²SCAN, by up to 2 eV in the widest gaps."}, "notes": ["Charges from +2 to −2 were calculated, in a supercell of 128 atoms whose images lie 11.1 Å apart. There, at one mean-value k-point, away from Γ, VASP relaxed 16 defect structures with PBEsol, and then, with r²SCAN, the best at each charge that the defect held. A relaxation stops, often at its first step in the second functional, once it is predicted to gain under 4 meV more in the first or 8 meV in the second, and that gain is counted. One that runs out of steps may have up to 50 meV left. The size correction (after Kumagai and Oba) uses a static permittivity of 6.5 to 7.8 by axis.", "An electron that might trap itself beside it wasn't sought.", "The remaining notes are on the crystal's structure and ground state.", "The gap in r²SCAN is typically 20 to 30% too narrow, by our tests."], "caution": "Some of these results are doubtful; see the notes after them.", "structure": {"cell": {"a": 5.135, "b": 6.017, "c": 4.679}, "sites": [["Mg", "4a", 0.099, 0.1213, 0], ["Be", "4a", 0.0703, 0.6247, 0.0152], ["O", "4a", 0.0468, 0.5982, 0.3634], ["O", "4a", 0.1083, 0.1504, 0.4261]], "relaxed_in": "r²SCAN", "starting_structure": "a calculated one from the Alexandria database"}, "values": {"stable_charges": null, "transition_levels": null}, "ground_state": {"method": "r²SCAN", "program": "our DFT code", "energy_above_hull_meV_per_atom": 103, "magnetic_order": "none"}, "notes_on_the_results": {"notes": ["VASP then ran HSE06 on two of the defect's structures and on the perfect cell, with the atoms held. Those are the states that were stable in r²SCAN or might become so, and the hybrid hasn't tested any other charge. The valence-band top is the perfect cell's highest level, moved by r²SCAN's step from its k-point to the true top, and the gap of 6.6 eV is HSE06's by our DFT code.", "Its levels in HSE06 aren't settled, since the study in r²SCAN, with self-interaction taken out, traps a hole on it, and the hybrid binds it less than that study does, and by under 0.6 eV if at all, on a structure from that study.", "Counting from the valence-band top, the study from r²SCAN's energies, in the same gap, has (+1/0) at 1.08 eV. That study's energy at a charge of +1 isn't plain r²SCAN's, whose self-interaction tends to spread a carrier. The trapped hole's energy is taken from its orbital, as calculated in the same structure without that carrier.", "These further numbers aren't settled. By HSE06's own states, at +1 and 0, (+1/0) lies 0.23 eV above the valence-band top."]}, "run_times": {"this_property": ["Our DFT code, r²SCAN single point (16 atoms, 72 k-points): 13 s on 4 vCPUs (Intel Xeon).", "Our DFT code, HSE06 single point with band energies (16 atoms, 36 k-points, bands at 1 k-point): 20 s on 16 vCPUs (Intel Xeon).", "Our DFT code, r²SCAN single point with band energies (16 atoms, 180 k-points, bands at 4 k-points): 17 s on 4 vCPUs (Intel Xeon).", "Our DFT code, r²SCAN DFPT Γ-point phonons, permittivity and Born charges with their ground state (16 atoms, 72 k-points, further k-points of its own for the field's response): 23 s on 16 vCPUs (AMD EPYC).", "pydefect, finite-size charge corrections, 21 runs: 2 to 5 s each on 4 vCPUs, summing to 55 s.", "Its runs, timed or not, include those on the perfect crystal, and the semilocal search for the defect's structures."]}}